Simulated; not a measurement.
{"formula": "Ba2Ca2BiPO", "space_group": "I4mm", "property": "Raman spectrum", "method": {"name": "harmonic modes at Γ, from force constants by displacements in r²SCAN+rVV10, and Born charges and Raman tensors by perturbation theory in r²SCAN, with Placzek's formula for a powder's areas at 532 nm and 300 K, off resonance", "program": "The DFT code, with our own scripts for the modes, their symmetries and their areas", "known_error": "In our tests on 40 insulators, half of 110 measured Raman lines were met within 1.4%, and nine in ten within 7%."}, "notes": ["Strongest means of largest area. Widths aren't calculated, and a narrow line may stand taller.", "Only a few kinds of bond are examined in naming a mode's motion, so it may also stretch others.", "The vibrations are calculated without spin–orbit coupling, which can shift them with such heavy atoms.", "Stability away from Γ wasn't calculated.", "The remaining notes are on the crystal's structure and ground state.", "The ground state's two gaps alone don't show whether spin–orbit coupling has inverted the bands.", "Without spin–orbit coupling, the gap in r²SCAN+rVV10 of a compound of Pb, Bi or Po can be far wider than the real one, as it is in PbTe and Bi₂Te₃.", "With spin–orbit coupling a gap in r²SCAN+rVV10 is usually too narrow, unless the bands are inverted, so it needn't be nearer the real one than the gap without."], "caution": "Some of these results are doubtful; see the notes after them.", "values": {"lines_allowed_by_symmetry": 12, "strongest_line_cm-1": null, "strongest_line_percent_of_area": null, "strongest_line_efficiency_1e-9_per_cm_per_sr": null, "total_efficiency_1e-9_per_cm_per_sr": null, "lines": [{"frequency_cm-1": 58, "symmetry": "E", "area_percent_of_strongest": null, "kinetic_energy_and_motion": "Ba 70%, Bi 28%"}, {"frequency_cm-1": 67, "symmetry": "A1", "area_percent_of_strongest": null, "kinetic_energy_and_motion": "Ba 78%"}, {"frequency_cm-1": 97, "symmetry": "A1", "area_percent_of_strongest": null, "kinetic_energy_and_motion": "Ba 48%, Bi 46%"}, {"frequency_cm-1": 98, "symmetry": "E", "area_percent_of_strongest": null, "kinetic_energy_and_motion": "Ba 45%, Ca 37%"}, {"frequency_cm-1": 109, "symmetry": "E", "area_percent_of_strongest": null, "kinetic_energy_and_motion": "Ba 39%, Bi 36%, Ca 16%"}, {"frequency_cm-1": 148, "symmetry": "B1", "area_percent_of_strongest": null, "kinetic_energy_and_motion": "Ca 100%"}, {"frequency_cm-1": 158, "symmetry": "E", "area_percent_of_strongest": null, "kinetic_energy_and_motion": "P 72%, Ca 27%"}, {"frequency_cm-1": 170, "symmetry": "A1", "area_percent_of_strongest": null, "kinetic_energy_and_motion": "Ca 38%, Ba 27%, O 17%"}, {"frequency_cm-1": 196, "symmetry": "A1", "area_percent_of_strongest": null, "kinetic_energy_and_motion": "P 79%"}, {"frequency_cm-1": 235, "symmetry": "E", "area_percent_of_strongest": null, "kinetic_energy_and_motion": "Ca 98%"}, {"frequency_cm-1": 293, "symmetry": "E", "area_percent_of_strongest": null, "kinetic_energy_and_motion": "O 91%; stretches Ca–O"}, {"frequency_cm-1": 308, "symmetry": "A1", "area_percent_of_strongest": null, "kinetic_energy_and_motion": "O 69%, Ca 29%"}], "optical_modes_by_where_symmetry_allows_them": {"Raman": "B1", "Raman and infrared": "5A1 + 6E"}, "mean_electronic_permittivity": 8.16}, "structure": {"cell": {"a": 4.769, "c": 17.398}, "sites": [["Ba", "2a", 0, 0, 0], ["Ba", "2a", 0, 0, 0.3401], ["Ca", "4b", 0, 0.5, 0.1563], ["Bi", "2a", 0, 0, 0.7905], ["P", "2a", 0, 0, 0.5407], ["O", "2a", 0, 0, 0.1526]], "relaxed_in": "r²SCAN+rVV10", "starting_structure": "a calculated one from the Open Quantum Materials Database"}, "ground_state": {"method": "r²SCAN+rVV10", "program": "dft", "energy_above_hull_meV_per_atom": 21, "magnetic_order": "none"}, "notes_on_the_results": {"notes": ["In r²SCAN+rVV10 the least direct gap is only 0.60 eV, under our limit of 0.7 eV, below which a response of third order depends strongly on the gap, and may not be converged. So the lines' areas are unsettled, and nothing that rests on them counts as a value.", "By the unsettled areas, the line of largest area, at 308 cm⁻¹ and of symmetry A1, has an efficiency of 2163 × 10⁻⁹ per cm and steradian, and 27% of the area of all the transverse lines. Together, they have 8073 × 10⁻⁹ per cm and steradian.", "The line at 109 cm⁻¹ is 72% as strong as the strongest, so the calculation's error could make them change places.", "In the vibration at 308 cm⁻¹, with the largest move of an atom taken as 0.1 Å, the first-order changes of length include +0.10 Å for Ba–O (2.65 Å long), −0.02 Å for Ca–P (3.12 Å long) and +0.02 Å for Ca–Bi (3.34 Å long).", "For the three strongest lines by the unsettled areas, the sites with at least 15% of the kinetic energy are: O (69%) and Ca (29%) in the A1 line at 308 cm⁻¹; Bi (36%), Ba2 (30%) and Ca (16%) in the E line at 109 cm⁻¹; Ba1 (47%) and Bi (46%) in the A1 line at 97 cm⁻¹. An element's sites are numbered in the structure's order.", "With a least direct gap of only 0.60 eV in r²SCAN+rVV10, the Raman strengths are rough, and in our test a gap of 1.2 eV gave ZnO the wrong strongest line. They grow fast as a gap narrows, so any error in the gap shows in them, and a laser of 2.33 eV that is near the real gap, or above it, gives other strengths, by resonance.", "Polar modes are given at their transverse frequencies, with only the Raman area that is scattered within about 15 cm⁻¹ of those. Their longitudinal and oblique waves scatter at other frequencies, up to 355 cm⁻¹, and are left out of the lines, the total and the shares."]}, "run_times": {"this_property": ["r²SCAN+rVV10 finite-difference Γ-point phonons with their ground state (7 atoms, 243 k-points): 1.9 min on 16 vCPUs (Intel Xeon).", "r²SCAN DFPT permittivity and Born charges with their ground state (7 atoms, 243 k-points, further k-points of its own for the field's response): 54 s on 16 vCPUs (Intel Xeon).", "r²SCAN DFPT Raman tensors and χ⁽²⁾ with their ground state (7 atoms, 5×5×5 k-mesh, 9×9×9 k-mesh for the density and further k-points of its own for the field's response): 6.4 min on 16 vCPUs (Intel Xeon).", "Together these used 2.4 vCPU-hours."]}}